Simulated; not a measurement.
{"formula": "Mg4RhCu", "space_group": "I422", "property": "surface energy and work function", "of": {"face": "(1 0 1)", "terminations": ["Mg, with Cu at 0.30 Å beneath it as cut", "Mg, with Rh at 0.30 Å beneath it as cut"]}, "method": {"name": "r²SCAN on a slab", "program": "dft", "known_error": "In our r²SCAN tests, work functions were 0.2 eV too low on average and up to 0.7 (37 faces of 16 crystals), and five elements' mean surface energies within 21% of measurement; compounds' are untested."}, "notes": ["The surface stress is rough: in our test on one face of a metal, it went from 0.8 to 1.9 N/m with the mesh and the thickness.", "The cut breaks 34.3 Mg–Mg (3.01 to 3.49 Å), 7.6 Mg–Cu (2.69 Å), 7.6 Mg–Rh (2.69 Å) and 3.8 Rh–Cu (2.70 Å) bonds per nm², for the two new faces together.", "The slab's two sides differ, so its energy and stress are their means, and any pair of numbers is in the order of the terminations.", "The slab is bare and stoichiometric. A learned potential (PET-OMat) chose its cut and starting positions, from which r²SCAN relaxed it, with its middle held. A reconstruction may have been missed, and no other thickness was tried."], "structure": {"cell": {"a": 6.31, "c": 5.401}, "sites": [["Mg", "8j", 0.1757, 0.6757, 0.25], ["Rh", "2a", 0, 0, 0], ["Cu", "2b", 0, 0, 0.5]], "relaxed_in": "r²SCAN", "starting_structure": "a guess, made by putting other elements into another crystal's structure, and relaxing or resizing it with learned potentials", "slab": {"atoms": 24, "thickness_A": 16.4, "surface_cell": {"a": 5.22, "b": 5.22, "gamma": 105.6}}}, "values": {"mean_surface_energy_J_per_m2": 1.18, "work_function_eV": [3.64, 3.74], "mean_tensile_surface_stress_averaged_over_directions_N_per_m": 0.4, "outer_atoms_move_out_from_slab_middle_A": [{"Mg": -0.09}, {"Mg": 0.0}]}, "ground_state": {"method": "r²SCAN", "program": "dft", "energy_above_hull_meV_per_atom": 0, "magnetic_order": "none"}, "run_times": {"this_property": ["The learned potential PET-OMat, first guess at the structure, which DFT may not use (6 atoms): 20 s on 4 vCPUs (Intel Xeon).", "The learned potential PET-OMat, screening and relaxations of candidate slabs, 3 runs (at most 112 atoms): from 76 s (1 face) to 2.1 min (13 faces) on 16 vCPUs, summing to 4.7 min.", "r²SCAN relaxation in a fixed cell, 6 runs (cell with vacuum, 4 steps): from 30 s (48 atoms, 35 k-points) to 3.5 min (60 atoms, 21 k-points) on 16 vCPUs, summing to 7.4 min.", "r²SCAN single point, 9 runs: from 19 s to 2.2 min (both of those: 12 atoms, 1,050 k-points) on 16 vCPUs, summing to 12 min.", "r²SCAN single point, 3 runs (6 atoms): from 2.0 min (1,890 k-points) to 2.1 min (1,815 k-points) on 4 vCPUs (Intel Xeon), summing to 6.1 min.", "Together these used 6.8 vCPU-hours.", "These runs were for 6 cuts of its faces together."]}}